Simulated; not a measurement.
{"formula": "Sc4Pd2AgAu", "space_group": "R-3m", "property": "relaxed structure and formation energy", "method": {"name": "r²SCAN", "program": "our DFT code", "known_error": "On alloys and other crystals with few anions or none in our tests, it missed measured formation enthalpies by 0.05 eV per atom and volumes by 1.5% on average. Its competing phases and elements may have used any of our builds. Put on one zero, their energies agreed within 0.13 meV per atom in nine of ten, but about one magnetic run in fifty ended in another state."}, "notes": ["A learned potential took the relaxation's first steps, and DFT finished it. No distortion of lower symmetry was looked for, except any that an order of spins or orbitals brings, so the crystal may be unstable against one.", "The values with spin–orbit coupling rest on a further run, with no atom moved. All the others leave it out. In our tests on six compounds, our DFT code and VASP differed by 0.01 eV per atom on average in the coupling's effect on the formation energy.", "The hull is built from a list of measured and predicted phases of these elements, in the same method. Most of those were relaxed by a learned potential and then loosely by DFT, which in a few left the potential's cell as it was.", "In our tests the cohesive energies of 22 transition metals missed by 0.4 eV per atom on average, and a compound carries its elements' errors in proportion.", "The states at the Fermi level are averaged over about 0.1 eV.", "A label such as Sc1 counts that element's sites, in the structure's order.", "The formation energy is relative to hcp Sc (ferromagnetic in r²SCAN, unlike the real metal; the moments lower that metal by about 40 meV per Sc atom), fcc Pd (ferromagnetic in r²SCAN, unlike the real metal; the moments lower that metal by about 10 meV per Pd atom), fcc Ag and fcc Au.", "Our list of phases has no other structure of this formula, so none was compared."], "values": {"formation_energy_eV_per_atom": -0.727, "energy_above_hull_meV_per_atom": 23, "cohesive_energy_eV_per_atom": 4.55, "band_gap_eV": 0.0, "states_at_fermi_level_per_eV_per_atom": 0.73, "unenhanced_sommerfeld_coefficient_mJ_per_K2_per_mol_of_atoms": 1.71, "density_g_per_cm3": 7.73, "volume_Å3_per_atom": 18.74, "magnetic_order": "none", "formation_energy_with_spin_orbit_eV_per_atom": -0.74, "band_gap_with_spin_orbit_eV": 0.0, "states_at_fermi_level_with_spin_orbit_per_eV_per_atom": 0.67, "dimensions_of_bonding": 3, "is_polar": false, "nearest_neighbours_Å": {"Sc–Pd": 2.86, "Sc–Au": 2.88, "Sc–Ag": 2.91}, "neighbours": {"Sc1": "3 Au at 2.89 Å, 1 Ag at 2.92 Å, 4 Pd (3 at 2.93 and 1 at 2.94 Å) and 6 Sc (3 at 3.32 and 3 at 3.35 Å)", "Sc2": "4 Pd (1 at 2.86 and 3 at 2.87 Å), 1 Au at 2.88 Å, 3 Ag at 2.91 Å and 6 Sc (3 at 3.35 and 3 at 3.37 Å)", "Pd": "8 Sc at 2.86 to 2.94 Å, 3 Ag at 3.31 Å and 3 Au at 3.38 Å", "Ag": "8 Sc (6 at 2.91 and 2 at 2.92 Å) and 6 Pd at 3.31 Å", "Au": "8 Sc (2 at 2.88 and 6 at 2.89 Å) and 6 Pd at 3.38 Å"}, "lowest_mixture_of_other_formulas": [{"formula": "ScPd", "space_group": "Pm-3m", "share_of_atoms": 0.5, "formation_energy_eV_per_atom": -0.908, "structure_is_from": "the Materials Project"}, {"formula": "ScAg2", "space_group": "I4/mmm", "share_of_atoms": 0.167, "formation_energy_eV_per_atom": -0.292, "structure_is_from": "the Materials Project"}, {"formula": "Sc2Au", "space_group": "Pnma", "share_of_atoms": 0.167, "formation_energy_eV_per_atom": -0.715, "structure_is_from": "the Materials Project"}, {"formula": "Sc6AgAu5", "space_group": "Cmmm", "share_of_atoms": 0.167, "formation_energy_eV_per_atom": -0.768, "structure_is_from": "Alexandria"}], "energy_above_that_mixture_meV_per_atom": 23}, "structure": {"cell": {"a": 4.73, "c": 23.212}, "sites": [["Sc", "6c", 0, 0, 0.126], ["Sc", "6c", 0, 0, 0.376], ["Pd", "6c", 0, 0, 0.2527], ["Ag", "3a", 0, 0, 0], ["Au", "3b", 0, 0, 0.5]], "relaxed_in": "r²SCAN", "before_relaxation": {"source": "a calculated one from the Alexandria database", "space_group": "R-3m", "cell": {"a": 4.753, "c": 23.377}, "sites": [["Sc", "6c", 0, 0, 0.1259], ["Sc", "6c", 0, 0, 0.376], ["Pd", "6c", 0, 0, 0.2525], ["Ag", "3a", 0, 0, 0], ["Au", "3b", 0, 0, 0.5]]}}, "notes_on_the_results": {"notes": ["No lower state came from starting with parallel or opposed spins."]}, "run_times": {"relaxation_and_ground_state": ["The learned potential PET-MAD, first guess at the structure, which DFT may not use (8 atoms): 10 s on 4 vCPUs (AMD EPYC).", "Our DFT code, r²SCAN single point, 16 runs: from 8 s (8 atoms, 64 k-points, spin-polarised) to 30 s (8 atoms, 256 k-points, spin-polarised, light settings) on 4 vCPUs (AMD EPYC), summing to 4.9 min.", "Our DFT code, r²SCAN relaxation (8 atoms, 256 k-points, 5 steps): 18 s on 4 vCPUs (AMD EPYC).", "Our DFT code, r²SCAN single point with band energies (8 atoms, 338 k-points, bands at 154 k-points): 9 s on 16 vCPUs (AMD EPYC).", "Our DFT code, r²SCAN single point with density of states (8 atoms, 108 k-points, 864-point k-mesh for the density of states): 14 s on 4 vCPUs (AMD EPYC).", "Our DFT code, r²SCAN+SOC single point with density of states (8 atoms, 108 k-points, 864-point k-mesh for the density of states): 15 s on 16 vCPUs (AMD EPYC).", "Together these used 29 vCPU-minutes."]}}